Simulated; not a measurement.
{"formula": "RbHgFe2Br8", "space_group": "P-1", "property": "electric field gradients and quadrupole couplings", "method": {"name": "r²SCAN+U+rVV10 (U = 2.5 eV on Fe)", "program": "dft", "known_error": "These runs use the DFT code's usual PAW data, as the ground state did."}, "notes": ["The gradients are for atoms at rest. Vzz is the tensor's principal value of largest size. A coupling is the size of eQVzz/h, for the isotope's tabulated quadrupole moment Q (Stone, IAEA, INDC(NDS)-0833, 2021). A site's number counts its element's sites in the structure's order.", "Spin–orbit coupling is left out, which can move the gradients at and beside Hg. In our tests it moved some heavy elements' by next to nothing, and Bi's in Bi₂Se₃ by over half.", "The gradients are those of the magnetic state, whose order, uneven filling of the orbitals or slight distortion can give a site a gradient or an asymmetry that the structure's symmetry forbids. Where it makes a site's atoms differ, the largest is given. An NQR line leaves out the hyperfine field of that order, which would split it.", "The remaining notes are on the crystal's structure and ground state.", "In our tests on five chlorides and bromides, the gap in r²SCAN with a U was up to 1.5 eV too narrow.", "r²SCAN+U+rVV10 can choose the wrong magnetic order, or give one to a crystal that really has none.", "With a U, an order of the d orbitals can distort a crystal far more than it really does."], "caution": "Some of these results are doubtful; see the notes after them.", "structure": {"cell": {"a": 6.568, "b": 12.751, "c": 20.094, "alpha": 77.12, "beta": 88.39, "gamma": 77.77}, "sites": [["Rb", "2i", 0.079, 0.8435, 0.2511], ["Rb", "2i", 0.4025, 0.6271, 0.7499], ["Hg", "1a", 0, 0, 0], ["Hg", "1e", 0.5, 0.5, 0], ["Hg", "2i", 0.2717, 0.8061, 0.4927], ["Fe", "2i", 0.0119, 0.3607, 0.8923], ["Fe", "2i", 0.2126, 0.3893, 0.6084], ["Fe", "2i", 0.2569, 0.1306, 0.3838], ["Fe", "2i", 0.4462, 0.1533, 0.1151], ["Br", "2i", 0.1188, 0.6498, 0.4016], ["Br", "2i", 0.1199, 0.1507, 0.9069], ["Br", "2i", 0.1237, 0.2493, 0.2789], ["Br", "2i", 0.1417, 0.634, 0.9932], ["Br", "2i", 0.1433, 0.129, 0.5018], ["Br", "2i", 0.1526, 0.0714, 0.1228], ["Br", "2i", 0.1638, 0.5763, 0.6078], ["Br", "2i", 0.1648, 0.5841, 0.216], ["Br", "2i", 0.325, 0.9351, 0.3717], ["Br", "2i", 0.3302, 0.3443, 0.1099], ["Br", "2i", 0.3431, 0.417, 0.8882], ["Br", "2i", 0.3463, 0.9228, 0.7862], ["Br", "2i", 0.3701, 0.8457, 0.6108], ["Br", "2i", 0.3749, 0.2821, 0.711], ["Br", "2i", 0.3946, 0.3664, 0.5055], ["Br", "2i", 0.4091, 0.8626, 0.9915]], "relaxed_in": "r²SCAN+U+rVV10 (U = 2.5 eV on Fe)", "starting_structure": "a calculated one from the Alexandria database"}, "values": {"sites": {"Rb1": {"Vzz_1e21_V_per_m2": 2.7, "asymmetry": 0.34, "isotope": "87Rb", "quadrupole_coupling_size_MHz": 8.7, "highest_NQR_line_MHz": 4.43}, "Rb2": {"Vzz_1e21_V_per_m2": -2.98, "asymmetry": 0.72, "isotope": "87Rb", "quadrupole_coupling_size_MHz": 9.63, "highest_NQR_line_MHz": 5.22}, "Hg1": {"Vzz_1e21_V_per_m2": -28.3, "asymmetry": 0.53, "Vzz_axis": "towards a neighbouring Br", "isotope": "201Hg", "quadrupole_coupling_size_MHz": 265, "highest_NQR_line_MHz": 139}, "Hg2": {"Vzz_1e21_V_per_m2": -29.7, "asymmetry": 0.23, "Vzz_axis": "towards a neighbouring Br", "isotope": "201Hg", "quadrupole_coupling_size_MHz": 277, "highest_NQR_line_MHz": 140}, "Hg3": {"Vzz_1e21_V_per_m2": 19.7, "asymmetry": 0.12, "Vzz_axis": "at 64° to its shortest bond (to Br)", "isotope": "201Hg", "quadrupole_coupling_size_MHz": 184, "highest_NQR_line_MHz": 92.3}, "Fe1": {"Vzz_1e21_V_per_m2": 16.1, "asymmetry": 0.29}, "Fe2": {"Vzz_1e21_V_per_m2": 1.99, "asymmetry": 0.69}, "Fe3": {"Vzz_1e21_V_per_m2": 16.8, "asymmetry": 0.14}, "Fe4": {"Vzz_1e21_V_per_m2": -2.34, "asymmetry": 0.55}, "Br1": {"Vzz_1e21_V_per_m2": 22.7, "asymmetry": 0.07, "isotope": "79Br", "quadrupole_coupling_size_MHz": 169, "highest_NQR_line_MHz": 84.7}, "Br2": {"Vzz_1e21_V_per_m2": 36.7, "asymmetry": 0.39, "isotope": "79Br", "quadrupole_coupling_size_MHz": 274, "highest_NQR_line_MHz": 140}, "Br3": {"Vzz_1e21_V_per_m2": 19.0, "asymmetry": 0.22, "isotope": "79Br", "quadrupole_coupling_size_MHz": 142, "highest_NQR_line_MHz": 71.4}, "Br4": {"Vzz_1e21_V_per_m2": 33.5, "asymmetry": 0.83, "isotope": "79Br", "quadrupole_coupling_size_MHz": 250, "highest_NQR_line_MHz": 139}, "Br5": {"Vzz_1e21_V_per_m2": 25.4, "asymmetry": 0.97, "isotope": "79Br", "quadrupole_coupling_size_MHz": 190, "highest_NQR_line_MHz": 109}, "Br6": {"Vzz_1e21_V_per_m2": 21.5, "asymmetry": 0.38, "isotope": "79Br", "quadrupole_coupling_size_MHz": 161, "highest_NQR_line_MHz": 82.2}, "Br7": {"Vzz_1e21_V_per_m2": 22.5, "asymmetry": 0.08, "isotope": "79Br", "quadrupole_coupling_size_MHz": 168, "highest_NQR_line_MHz": 84.1}, "Br8": {"Vzz_1e21_V_per_m2": 19.3, "asymmetry": 0.27, "isotope": "79Br", "quadrupole_coupling_size_MHz": 144, "highest_NQR_line_MHz": 73.0}, "Br9": {"Vzz_1e21_V_per_m2": 24.1, "asymmetry": 0.96, "isotope": "79Br", "quadrupole_coupling_size_MHz": 180, "highest_NQR_line_MHz": 103}, "Br10": {"Vzz_1e21_V_per_m2": 21.7, "asymmetry": 0.42, "isotope": "79Br", "quadrupole_coupling_size_MHz": 162, "highest_NQR_line_MHz": 83.3}, "Br11": {"Vzz_1e21_V_per_m2": 19.1, "asymmetry": 0.59, "isotope": "79Br", "quadrupole_coupling_size_MHz": 143, "highest_NQR_line_MHz": 75.4}, "Br12": {"Vzz_1e21_V_per_m2": 21.8, "asymmetry": 0.12, "isotope": "79Br", "quadrupole_coupling_size_MHz": 163, "highest_NQR_line_MHz": 81.5}, "Br13": {"Vzz_1e21_V_per_m2": 26.1, "asymmetry": 0.79, "isotope": "79Br", "quadrupole_coupling_size_MHz": 195, "highest_NQR_line_MHz": 107}, "Br14": {"Vzz_1e21_V_per_m2": 21.8, "asymmetry": 0.15, "isotope": "79Br", "quadrupole_coupling_size_MHz": 162, "highest_NQR_line_MHz": 81.5}, "Br15": {"Vzz_1e21_V_per_m2": 26.0, "asymmetry": 0.96, "isotope": "79Br", "quadrupole_coupling_size_MHz": 194, "highest_NQR_line_MHz": 111}, "Br16": {"Vzz_1e21_V_per_m2": 22.3, "asymmetry": 0.74, "isotope": "79Br", "quadrupole_coupling_size_MHz": 166, "highest_NQR_line_MHz": 90.4}}}, "ground_state": {"method": "r²SCAN+U+rVV10", "program": "dft", "energy_above_hull_meV_per_atom": 70, "magnetic_order": "antiferromagnetic"}, "notes_on_the_results": {"notes": ["We haven't compared a gradient at Hg1, Hg2 and Hg3 with measurement, so the known error doesn't cover it.", "Where the asymmetry is near 1, Vzz's sign and axis say little.", "The remaining notes are on the crystal's structure and ground state.", "The crystal's relaxation began in space group C2/m with 12 atoms in the primitive cell, and didn't keep that symmetry.", "The electrons with a U may settle in several states, and this is the lowest that a search found in this cell."]}, "run_times": {"this_property": ["r²SCAN+U+rVV10 single point with electric field gradients (48 atoms, 36 k-points, spin-polarised): 8.3 min on 16 vCPUs (Intel Xeon)."]}}